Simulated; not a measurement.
{"formula": "Tm3FeSi3", "space_group": "C2/m", "property": "magnetic moments under pressure", "method": {"name": "r²SCAN, from cells of slightly less and more volume with the shape and atoms relaxed, at 0 K", "program": "our DFT code", "known_error": "In our tests of r²SCAN on three strongly magnetic metals, the net moment's fall with pressure was within 12% of the measured one in two of them, but three times too small in YFe₂, and in 29 crystals whose d ln m/d ln V was 1 or more, another meta-GGA found no magnetic order in half, and typically differed by a factor of two in the rest; none of those tests used our PAW files with 4f in the core."}, "notes": ["The remaining notes are on the crystal's structure and ground state.", "Tm is calculated as trivalent, with its 4f electrons held in the core, so their moment and levels are left out. Its PAW file is pslibrary's, regenerated with an added f projector that was set by agreement with VASP.", "r²SCAN puts the magnetic metals Cr, Fe and Co too low in energy beside many of their compounds, so one that has been made can seem unstable, most of all where that element is among its competing phases.", "r²SCAN can give a metal moments that are too large, or that the real one lacks, and can choose the wrong order."], "caution": "The crystal's structure or ground state is in some doubt; see the notes after the results.", "structure": {"cell": {"a": 10.324, "b": 4.131, "c": 13.37, "beta": 110.77}, "sites": [["Tm", "4i", 0.0256, 0, 0.3786], ["Tm", "4i", 0.1015, 0, 0.9208], ["Tm", "4i", 0.2474, 0, 0.2277], ["Fe", "4i", 0.2547, 0, 0.5901], ["Si", "4i", 0.362, 0, 0.4566], ["Si", "4i", 0.3856, 0, 0.9247], ["Si", "4i", 0.451, 0, 0.7625]], "relaxed_in": "r²SCAN", "starting_structure": "a calculated one from the Materials Project"}, "values": {"log_moment_slope_with_log_volume": 1.25, "hydrostatic_bulk_modulus_GPa": 100}, "ground_state": {"method": "r²SCAN", "program": "our DFT code", "energy_above_hull_meV_per_atom": 2, "magnetic_order_without_4f_moments": "antiferromagnetic"}, "notes_on_the_results": {"notes": ["With 2% less and more volume (steps of 0.02 in ln V), and the shape and atoms relaxed, in the same magnetic order, the pressure changes by +2.08 and −1.92 GPa, which is a bulk modulus of 100 GPa. Each 1% of volume changes a by 0.36%, b by 0.31% and c by 0.33%, and the angles too.", "The integral of the spin density's size, which is 0.43 μB per atom, changes by −2.65% when squeezed and by +2.35% when stretched, so d ln m/d ln V is 1.25.", "The remaining notes are on the crystal's structure and ground state.", "In its magnetic order, a distortion shifts atoms by up to 0.02 Å, which is averaged out in the structure that is given."]}, "run_times": {"this_property": ["Our DFT code, r²SCAN relaxation in a fixed cell, 9 runs (28 atoms, 180 k-points, spin-polarised): from 2.8 min (3 steps) to 6.4 min (5 steps) on 16 vCPUs (AMD EPYC), summing to 39 min."]}}